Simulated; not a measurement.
{"formula": "C5H12CuN2O4", "space_group": "P-1", "property": "band gap", "method": {"name": "HSE06, without phonons or spin–orbit coupling", "program": "dft", "known_error": "In our tests on nine magnetic oxides of copper, HSE06's gap was always wider than the measured one, by 1.4 eV on average."}, "notes": ["Whether the gap is direct is judged in the zone of the magnetic cell, which is twice as large as the crystal's primitive cell and folds its bands.", "Excitations within a partly filled d shell can absorb light far below this gap.", "The remaining notes are on the crystal's structure and ground state.", "r²SCAN+rVV10 can choose the wrong magnetic order, or give one to a crystal that really has none."], "values": {"band_gap_eV": 3.96, "gap_type": "indirect, but nearly direct", "least_direct_gap_eV": 3.97, "sizes_of_the_largest_moments_within_atomic_spheres_μB": {"Cu": 0.7}}, "structure": {"cell": {"a": 6.071, "b": 8.205, "c": 8.159, "alpha": 103.33, "beta": 92.46, "gamma": 91.15}, "sites": [["N", "2i", 0.0532, 0.27, 0.1815], ["N", "2i", 0.2138, 0.6937, 0.305], ["H", "2i", 0.04, 0.4506, 0.6239], ["H", "2i", 0.0522, 0.2324, 0.5389], ["H", "2i", 0.1286, 0.3196, 0.7569], ["H", "2i", 0.1278, 0.8737, 0.1713], ["H", "2i", 0.1841, 0.9537, 0.3894], ["H", "2i", 0.2772, 0.1381, 0.935], ["H", "2i", 0.3296, 0.7691, 0.5609], ["H", "2i", 0.3239, 0.5496, 0.4711], ["H", "2i", 0.4118, 0.0911, 0.6515], ["H", "2i", 0.4497, 0.8351, 0.9734], ["H", "2i", 0.4698, 0.0466, 0.2369], ["H", "2i", 0.4682, 0.3207, 0.5827], ["Cu", "2i", 0.2972, 0.5193, 0.1], ["C", "2i", 0.0164, 0.3281, 0.6518], ["C", "2i", 0.2404, 0.8658, 0.2771], ["C", "2i", 0.3598, 0.6723, 0.4477], ["C", "2i", 0.4443, 0.1849, 0.9213], ["C", "2i", 0.4729, 0.9152, 0.2434], ["O", "2i", 0.0304, 0.3712, 0.0808], ["O", "2i", 0.0931, 0.8358, 0.82], ["O", "2i", 0.2236, 0.2867, 0.2744], ["O", "2i", 0.4382, 0.3584, 0.9247]], "relaxed_in": "r²SCAN+rVV10", "starting_structure": "a measured one from the Crystallography Open Database"}, "ground_state": {"method": "r²SCAN+rVV10", "program": "dft", "energy_above_hull_meV_per_atom": 359, "band_gap_eV": 1.76, "magnetic_order": "antiferromagnetic"}, "run_times": {"this_property": ["HSE06 single point with band energies (96 atoms, 12 k-points, bands at 9 k-points, spin-polarised): 1.7 min on 32 vCPUs (AMD EPYC)."]}}